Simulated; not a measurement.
{"subject": "A step of wet etching: the Ga–P bond of Ga(OH)₂(H₂O)–PH₂, attacked in water by OH⁻, with 1 further water molecule", "context": "The cluster is a free molecule that stands for one site of GaP, with no lattice to hold it. A metal starts with at most four neighbours here, fewer than it has in many solids, and so may react far more easily than its film. Its levels include its uptake of water, which is taken to be fast, so they aren't like for like with a nonmetal's. It can take up only the case's own few waters, which it shares with any second metal, so it may still have too few. The etchant is met in TMAH, KOH and ammonia baths. Clusters and etchants are crossed systematically, so this needn't be a workable etch, and one step's rate isn't a film's etch rate.", "cluster_smiles": "[OH][Ga:1]([OH])(<-[OH2])[PH2:2]", "etchant_smiles": "[OH-:3]", "numbered_atoms": "1 is the centre, 2 leaves it, and 3 or an atom like it attacks. Protons on N, O, S and halogens are free to move, so the names are of the starting forms.", "total_charge": -1, "method": {"search": "A learned potential (OrbMol-v2), with a correction for the solvent that we fitted to DFT, searched at random for the complexes, intermediates and saddles, with protons passing directly or by way of the other molecules. It kept only paths on which the named etchant breaks the named bond, though a water may bind the centre too, and which leave the cluster's other bonds whole. So an attack by another of the molecules, on another bond or on a capping group may be faster. Most of that search ran on a quicker network that we taught to copy the potential, which then refined the lowest. A second search tried more of the waters on each metal, and other ways of sharing them and their protons, at the minima and saddles of the likelier paths, and a third did so again at those that then seemed to decide the barrier. DFT converged those that seemed clearly lower, and ωB97M-V chose among them. B3LYP-D4 binds each of a metal's ligands about 10 kJ/mol more weakly than ωB97M-V. That, and its liking for H₃O⁺, were then allowed for in choosing those forms, the paths and the side wells. All structures are closed shells, so no path by way of radicals, or of the solid's own electrons and holes, was searched.", "structures_and_vibrations": "B3LYP-D4 in PySCF, in a C-PCM continuum of water with SMD's radii (but at least 2 Å for metals), then converged the lowest candidates, followed each saddle downhill to both its ends by relaxations in short steps, and gave the vibrations, by differences of its forces. Its basis is def2-SVP on H to F, and def2-TZVP on heavier atoms without the main groups' f functions, with diffuse functions on N, chalcogens and halogens. Every structure, vibration and energy here is from DFT or beyond. ", "energies": "Final energies are single points by PySCF, in the def2-TZVPD basis with density fitting, in SMD's continuum of water at 25 °C, with SMD18's radii for Br and I and at least 2 Å for each metal. Elements past Kr have def2's scalar-relativistic core potentials, and there is no other relativity, no spin–orbit coupling and no counterpoise correction. The second continuum is C-PCM, with 1.2 times the van der Waals radii (1.32 Å for H, and at least 2.4 Å for metals) and no surface tensions. The values in a vacuum are on the same structures. There most ions with two or more negative charges don't bind their last electrons, which only the basis holds in. CCSD(T) is a composite estimate of its basis limit in a vacuum, with ωB97M-V's solvation energy added: Hartree–Fock in quadruple zeta, MP2's correlation extrapolated from triple and quadruple zeta (both by PySCF), and Psi4's DLPNO-CCSD(T) less its local MP2 in triple zeta, with its normal cut-offs, but for a tight one on pairs and looser ones on triples. The bases are jun-cc-pV(n+d)Z for H, B to F and Al to Cl, cc-pwCVnZ for the d block, and aug-cc-pwCVnZ less its highest diffuse shell for the heavier p block, with core potentials from Cu on. The d block's outer cores and the heavier p block's d shells are correlated, and other cores are frozen. On 14 small reactions of ours, the local approximation was 0.014 eV (0.6% of their mean size) from canonical CCSD(T) on average, and at most 0.04 eV (3%), and bound every complex a little too weakly.", "charges_and_bond_orders": "Charges, Wiberg's bond orders (both in intrinsic atomic orbitals) and frontier levels are ωB97M-V's in SMD. Atoms are numbered by their lines in that point's own structure, and angles are in degrees.", "free_energies": "A free energy adds to each method's energy the zero-point and thermal terms of a rigid rotor and harmonic oscillator, with Grimme's free-rotor entropy for soft modes, at 1 mol/L. Each state is the lowest arrangement that was found for it, with no symmetry number or entropy of conformers, so values are for one bond. Changes of conformer and of hydrogen bonds, the moves of protons away from an intermediate's centre or within the reactants' and products' complexes, and a metal's uptake of water are all taken to be fast.", "barriers_and_rates": "The barrier is the largest rise in free energy along the path, from the separate reactants, their complex, or any intermediate that is reached before that rise's top. B3LYP-D4, with estimated thermal terms, judges which minima off the path are so reached. But where such a minimum seemed deep enough to raise the barrier, and its way in lay within about 30 kJ/mol of that top, ωB97M-V at 25 °C settles it for all methods. Every method's barrier is along the path that is lowest by ωB97M-V, which needn't be its own lowest. Rates are Eyring's, with no tunnelling or recrossing. The continuum is that of pure water at 25 °C at every temperature, which is a rough stand-in for a hot or concentrated bath, and its own entropy is counted in the energy. Bringing molecules together costs a gas's entropy here, so a barrier from the separate reactants probably grows too fast with temperature, by roughly 15 kJ/mol in 100 K, and these rates give no reliable activation energy."}, "known_errors": "These calculations missed their check against measurements, in every method. On 31 measured rates of molecules in water, ωB97M-V's barriers are 13 kJ/mol (17%) off on average, which is over a hundredfold in rate. It orders 49 of 53 clearly different pairs of molecules' rates rightly, but its differences are about as far off as the measured ones are large. Against 19 etch rates of Si, Ge and their compounds, each taken as one site's barrier, it's 27 kJ/mol (30%) off, and orders only 16 of 21 clear pairs rightly, so it doesn't predict selectivities. Its 22 activation energies are 30 kJ/mol (51%) too low on average. No molecule tested an oxidation, fluoride's attack on Si, or any bond of Si or Ge but Si–O, and nothing tested HfO₂, ZrO₂, a low-k film or any III–V compound but AlN. For metals, ωB97M-V's barriers are 15 kJ/mol (29%) too low on average for eight exchanges on dissolved Al and Ga. Against nine etch rates of metals' oxides they are 44 (54%) too low, and order only 8 of 14 clear pairs rightly. The continuum alone hydrates a small ion too weakly, so with few waters the separate reactants lie too high, by tens of kJ/mol where there are none, and the levels above them are too low. The barrier can still be much higher, with so little water to carry a proton or hydrate the group that leaves. Water's own path also runs in such a bath, so a barrier above water's doesn't mean that this etchant slows the step. In our own tests, three new searches in place of the one, with an earlier and less thorough way of following them up, moved 102 barriers by 4 kJ/mol (6%) on average, 13 of them by over 10, and by at most 26. Converging and vibrating the structures again in a triple-zeta basis on every atom moved 21 smaller cases' barriers by 1.2 kJ/mol (1.4%) on average, and by at most 4. The forces leave out the grid's response. Adding it, on a finer grid, moved 34 structures' free energies by 0.3 kJ/mol on average (0.4% of a typical barrier), and by at most 3.", "separate_reactants": {"about": "The zero of every level is the cluster alone at 1 mol/L, and the etchant together with its waters at 1 mol/L, each in the continuum. Its metal has taken up no more water there, so the other levels include any that it then binds.", "cluster": {"centre": "Ga2", "centre's_charge": 1.12, "centre's_neighbours": [{"atoms": "Ga2–P5", "group": "PH₂, which leaves", "length_ang": 2.334, "bond_order": 0.93, "charge": -0.23}, {"atoms": "Ga2–O1", "group": "OH", "length_ang": 1.851, "bond_order": 0.69, "charge": -0.94, "hydrogen_bonds_accepted": 0, "angle_from_the_leaving_atom": 122}, {"atoms": "Ga2–O3", "group": "OH", "length_ang": 1.849, "bond_order": 0.69, "charge": -0.94, "hydrogen_bonds_accepted": 0, "angle_from_the_leaving_atom": 123}, {"atoms": "Ga2–O4", "group": "OH₂", "length_ang": 2.085, "bond_order": 0.33, "charge": -0.68, "hydrogen_bonds_accepted": 0, "angle_from_the_leaving_atom": 106}], "highest_filled_eV": -9.185, "lowest_empty_eV": 0.52}, "etchant_with_its_waters": {"molecules": "OH⁻ + H₂O", "highest_filled_eV": -9.357}}, "mechanism": "hydrolysis, in which the metal's uptake of water isn't counted as a step of its own", "lowest_path_found": [{"point": "the reactants' complex", "molecules": "GaH₅PO₃⁻ + 2 H₂O", "free_energy_at_25_C_kJ_per_mol": {"ωB97M-V": -74.5, "PBE0-D3(BJ)": -76.7, "r²SCAN-D4": -79.4, "LC-ωPBE-D3(BJ)": -73.2, "CCSD(T)": -77.7, "ωB97M-V in C-PCM": -102.5}, "energy_without_thermal_terms_by_ωB97M-V_kJ_per_mol": -127.9, "centre": "Ga2", "centre's_charge": 1.09, "centre's_neighbours": [{"atoms": "Ga2–P5", "group": "PH₂, which leaves", "length_ang": 2.36, "bond_order": 0.88, "charge": -0.28}, {"atoms": "Ga2–O1", "group": "OH", "length_ang": 1.879, "bond_order": 0.64, "charge": -0.96, "hydrogen_bonds_accepted": 0, "angle_from_the_leaving_atom": 118}, {"atoms": "Ga2–O3", "group": "OH", "length_ang": 1.896, "bond_order": 0.59, "charge": -0.91, "hydrogen_bonds_accepted": 1, "angle_from_the_leaving_atom": 113}, {"atoms": "Ga2–O6", "group": "OH", "length_ang": 1.891, "bond_order": 0.6, "charge": -0.92, "hydrogen_bonds_accepted": 1, "angle_from_the_leaving_atom": 113}]}, {"point": "saddle 1", "what": "Between the two ends of its descents, Ga2–O4 forms and Ga2–P5 breaks.", "unstable_mode_per_cm": "136i", "that_mode_mostly_changes": ["Ga2–P5"], "free_energy_at_25_C_kJ_per_mol": {"ωB97M-V": 24.9, "PBE0-D3(BJ)": 25.6, "r²SCAN-D4": 19.2, "LC-ωPBE-D3(BJ)": 34.2, "CCSD(T)": 27.6, "ωB97M-V in C-PCM": -2.6}, "energy_without_thermal_terms_by_ωB97M-V_kJ_per_mol": -30.8, "centre": "Ga2", "centre's_charge": 1.27, "centre's_neighbours": [{"atoms": "Ga2–P5", "group": "PH₂, which leaves", "length_ang": 3.287, "bond_order": 0.24, "charge": -0.65}, {"atoms": "Ga2–O1", "group": "OH", "length_ang": 1.847, "bond_order": 0.68, "charge": -0.94, "hydrogen_bonds_accepted": 0, "angle_from_the_leaving_atom": 86}, {"atoms": "Ga2–O3", "group": "OH", "length_ang": 1.852, "bond_order": 0.68, "charge": -0.95, "hydrogen_bonds_accepted": 0, "angle_from_the_leaving_atom": 81}, {"atoms": "Ga2–O4", "group": "OH₂", "length_ang": 2.004, "bond_order": 0.38, "charge": -0.71, "hydrogen_bonds_accepted": 0, "angle_from_the_leaving_atom": 69}, {"atoms": "Ga2–O7", "group": "OH", "length_ang": 1.884, "bond_order": 0.6, "charge": -0.92, "hydrogen_bonds_accepted": 1, "angle_from_the_leaving_atom": 160}]}, {"point": "intermediate 1", "what": "an intermediate with the bond broken, and no new group other than water on the metal", "molecules": "GaH₅O₄ + H₂P⁻ + H₂O", "free_energy_at_25_C_kJ_per_mol": {"ωB97M-V": 2.5, "PBE0-D3(BJ)": -1.6, "r²SCAN-D4": -8.8, "LC-ωPBE-D3(BJ)": 6.5, "CCSD(T)": 1.4, "ωB97M-V in C-PCM": -25.6}, "energy_without_thermal_terms_by_ωB97M-V_kJ_per_mol": -44.0, "centre": "Ga2", "centre's_charge": 1.38, "centre's_neighbours": [{"atoms": "Ga2–P5", "group": "PH₂, which leaves", "length_ang": 4.205, "bond_order": 0, "charge": -0.64}, {"atoms": "Ga2–O1", "group": "OH", "length_ang": 1.841, "bond_order": 0.69, "charge": -0.94, "hydrogen_bonds_accepted": 0, "angle_from_the_leaving_atom": 131}, {"atoms": "Ga2–O3", "group": "OH", "length_ang": 1.842, "bond_order": 0.69, "charge": -0.95, "hydrogen_bonds_accepted": 0, "angle_from_the_leaving_atom": 62}, {"atoms": "Ga2–O4", "group": "OH₂", "length_ang": 1.957, "bond_order": 0.44, "charge": -0.74, "hydrogen_bonds_accepted": 0, "angle_from_the_leaving_atom": 43}, {"atoms": "Ga2–O6", "group": "OH", "length_ang": 1.861, "bond_order": 0.63, "charge": -0.91, "hydrogen_bonds_accepted": 1, "angle_from_the_leaving_atom": 116}]}, {"point": "saddle 2", "what": "Between the two ends of its descents, H14 moves from O6 to P5.", "unstable_mode_per_cm": "667i", "that_mode_mostly_changes": ["P5–H14", "O6–H14"], "free_energy_at_25_C_kJ_per_mol": {"ωB97M-V": -1.5, "PBE0-D3(BJ)": -6.7, "r²SCAN-D4": -16.2, "LC-ωPBE-D3(BJ)": 1.3, "CCSD(T)": -2.3, "ωB97M-V in C-PCM": -30.2}, "energy_without_thermal_terms_by_ωB97M-V_kJ_per_mol": -40.9, "note": "By ωB97M-V, with the thermal terms, it lies under a neighbouring minimum, and so is no barrier from that side.", "centre": "Ga2", "centre's_charge": 1.37, "centre's_neighbours": [{"atoms": "Ga2–P5", "group": "PH₂, which leaves", "length_ang": 4.169, "bond_order": 0, "charge": -0.55}, {"atoms": "Ga2–O1", "group": "OH", "length_ang": 1.845, "bond_order": 0.69, "charge": -0.95, "hydrogen_bonds_accepted": 0, "angle_from_the_leaving_atom": 134}, {"atoms": "Ga2–O3", "group": "OH", "length_ang": 1.846, "bond_order": 0.68, "charge": -0.95, "hydrogen_bonds_accepted": 0, "angle_from_the_leaving_atom": 64}, {"atoms": "Ga2–O4", "group": "OH", "length_ang": 1.865, "bond_order": 0.62, "charge": -0.91, "hydrogen_bonds_accepted": 1, "angle_from_the_leaving_atom": 113}, {"atoms": "Ga2–O6", "group": "OH₂", "length_ang": 1.939, "bond_order": 0.47, "charge": -0.77, "hydrogen_bonds_accepted": 0, "angle_from_the_leaving_atom": 42}], "other_changing_bonds": [{"atoms": "P5–H14", "length_ang": 1.863, "bond_order": 0.42}, {"atoms": "O6–H14", "length_ang": 1.148, "bond_order": 0.48}]}, {"point": "the products' complex", "molecules": "GaH₄O₄⁻ + H₃P + H₂O", "free_energy_at_25_C_kJ_per_mol": {"ωB97M-V": -89.0, "PBE0-D3(BJ)": -79.0, "r²SCAN-D4": -87.5, "LC-ωPBE-D3(BJ)": -88.0, "CCSD(T)": -91.2, "ωB97M-V in C-PCM": -108.0}, "energy_without_thermal_terms_by_ωB97M-V_kJ_per_mol": -122.3, "centre": "Ga2", "centre's_charge": 1.32, "centre's_neighbours": [{"atoms": "Ga2–P5", "group": "PH₃, which leaves", "length_ang": 3.984, "bond_order": 0, "charge": 0.04}, {"atoms": "Ga2–O1", "group": "OH", "length_ang": 1.865, "bond_order": 0.64, "charge": -0.96, "hydrogen_bonds_accepted": 0}, {"atoms": "Ga2–O3", "group": "OH", "length_ang": 1.86, "bond_order": 0.66, "charge": -0.96, "hydrogen_bonds_accepted": 0}, {"atoms": "Ga2–O4", "group": "OH", "length_ang": 1.863, "bond_order": 0.65, "charge": -0.96, "hydrogen_bonds_accepted": 0}, {"atoms": "Ga2–O6", "group": "OH", "length_ang": 1.88, "bond_order": 0.59, "charge": -0.91, "hydrogen_bonds_accepted": 1}], "imaginary_modes_counted_as_real_per_cm": ["64i", "12i"]}], "barrier": {"at_25_C_kJ_per_mol": {"ωB97M-V": 99.4, "PBE0-D3(BJ)": 102.3, "r²SCAN-D4": 98.6, "LC-ωPBE-D3(BJ)": 107.4, "CCSD(T)": 105.3, "ωB97M-V in C-PCM": 99.9}, "range_over_the_methods_kJ_per_mol": 8.8, "that_range_as_percent_of_ωB97M-V's_barrier": 9, "by_ωB97M-V_it_runs": "from the reactants' complex to saddle 1", "its_parts_by_ωB97M-V_kJ_per_mol": {"energy_in_a_vacuum": 88.4, "the_continuum": 8.8, "zero_point_energy": -1.5, "thermal_enthalpy": -2.6, "minus_T_times_entropy": 6.5}, "the_same_rise_by_the_structures'_B3LYP-D4_kJ_per_mol": 118.8}, "rates": [{"celsius": 25, "barrier_by_ωB97M-V_kJ_per_mol": 99.4, "log10_of_the_rate_per_second_with_1_mol_per_L_of_etchant": {"ωB97M-V": -4.6, "PBE0-D3(BJ)": -5.1, "r²SCAN-D4": -4.5, "LC-ωPBE-D3(BJ)": -6.0, "CCSD(T)": -5.7, "ωB97M-V in C-PCM": -4.7}}, {"celsius": 80, "barrier_by_ωB97M-V_kJ_per_mol": 100.3, "log10_of_the_rate_per_second_with_1_mol_per_L_of_etchant": {"ωB97M-V": -2.0, "PBE0-D3(BJ)": -2.4, "r²SCAN-D4": -1.8, "LC-ωPBE-D3(BJ)": -3.1, "CCSD(T)": -2.8, "ωB97M-V in C-PCM": -2.0}}], "another_path": {"mechanism": "hydrolysis, in which the metal's uptake of water isn't counted as a step of its own", "points": ["the reactants' complex", {"point": "saddle 3", "what": "Between the two ends of its descents, H15 moves from O6 to P5.", "unstable_mode_per_cm": "131i", "that_mode_mostly_changes": ["O6–H15"], "free_energy_at_25_C_kJ_per_mol": {"ωB97M-V": 34.9, "PBE0-D3(BJ)": 28.5, "r²SCAN-D4": 22.9, "LC-ωPBE-D3(BJ)": 23.7, "CCSD(T)": 33.5, "ωB97M-V in C-PCM": 24.2}, "energy_without_thermal_terms_by_ωB97M-V_kJ_per_mol": -3.0, "centre": "Ga2", "centre's_charge": 1.21, "centre's_neighbours": [{"atoms": "Ga2–P5", "group": "PH₃, which leaves", "length_ang": 2.446, "bond_order": 0.6, "charge": 0.24}, {"atoms": "Ga2–O1", "group": "OH", "length_ang": 1.841, "bond_order": 0.7, "charge": -0.98, "hydrogen_bonds_accepted": 0, "angle_from_the_leaving_atom": 105}, {"atoms": "Ga2–O3", "group": "OH", "length_ang": 1.847, "bond_order": 0.69, "charge": -0.94, "hydrogen_bonds_accepted": 0, "angle_from_the_leaving_atom": 109}, {"atoms": "Ga2–O4", "group": "OH", "length_ang": 1.853, "bond_order": 0.67, "charge": -0.95, "hydrogen_bonds_accepted": 0, "angle_from_the_leaving_atom": 106}], "other_changing_bonds": [{"atoms": "O6–H14", "length_ang": 0.968, "bond_order": 0.88}, {"atoms": "O6–H15", "length_ang": 2.086, "bond_order": 0.04}], "other_imaginary_modes_counted_as_real_per_cm": ["12i"]}, {"point": "intermediate 2", "what": "an intermediate with the bond whole, and no new group other than water on the metal", "molecules": "GaH₆PO₃ + OH⁻ + H₂O", "free_energy_at_25_C_kJ_per_mol": {"ωB97M-V": 24.5, "PBE0-D3(BJ)": 19.3, "r²SCAN-D4": 11.0, "LC-ωPBE-D3(BJ)": 14.9, "CCSD(T)": 23.0, "ωB97M-V in C-PCM": 10.5}, "energy_without_thermal_terms_by_ωB97M-V_kJ_per_mol": -22.3, "centre": "Ga2", "centre's_charge": 1.2, "centre's_neighbours": [{"atoms": "Ga2–P5", "group": "PH₃, which leaves", "length_ang": 2.485, "bond_order": 0.55, "charge": 0.26}, {"atoms": "Ga2–O1", "group": "OH", "length_ang": 1.843, "bond_order": 0.69, "charge": -0.97, "hydrogen_bonds_accepted": 0, "angle_from_the_leaving_atom": 104}, {"atoms": "Ga2–O3", "group": "OH", "length_ang": 1.847, "bond_order": 0.69, "charge": -0.94, "hydrogen_bonds_accepted": 0, "angle_from_the_leaving_atom": 107}, {"atoms": "Ga2–O6", "group": "OH", "length_ang": 1.833, "bond_order": 0.72, "charge": -1.0, "hydrogen_bonds_accepted": 0, "angle_from_the_leaving_atom": 104}]}, {"point": "saddle 4", "what": "Between the two ends of its descents, Ga2–O6 forms and Ga2–P5 breaks.", "unstable_mode_per_cm": "120i", "that_mode_mostly_changes": ["Ga2–O6"], "free_energy_at_25_C_kJ_per_mol": {"ωB97M-V": 33.8, "PBE0-D3(BJ)": 35.0, "r²SCAN-D4": 22.3, "LC-ωPBE-D3(BJ)": 28.5, "CCSD(T)": 37.9, "ωB97M-V in C-PCM": 16.5}, "energy_without_thermal_terms_by_ωB97M-V_kJ_per_mol": -19.6, "centre": "Ga2", "centre's_charge": 1.16, "centre's_neighbours": [{"atoms": "Ga2–P5", "group": "PH₃, which leaves", "length_ang": 2.443, "bond_order": 0.58, "charge": 0.29}, {"atoms": "Ga2–O1", "group": "OH", "length_ang": 1.848, "bond_order": 0.69, "charge": -0.96, "hydrogen_bonds_accepted": 0, "angle_from_the_leaving_atom": 109}, {"atoms": "Ga2–O3", "group": "OH", "length_ang": 1.858, "bond_order": 0.66, "charge": -0.97, "hydrogen_bonds_accepted": 0, "angle_from_the_leaving_atom": 113}, {"atoms": "Ga2–O4", "group": "OH", "length_ang": 1.88, "bond_order": 0.63, "charge": -0.97, "hydrogen_bonds_accepted": 0, "angle_from_the_leaving_atom": 104}, {"atoms": "Ga2–O6", "group": "OH", "length_ang": 2.625, "bond_order": 0.16, "charge": -1.0, "hydrogen_bonds_accepted": 2, "angle_from_the_leaving_atom": 71}]}, "the products' complex"], "barrier_at_25_C_kJ_per_mol": {"ωB97M-V": 109.4, "PBE0-D3(BJ)": 111.7, "r²SCAN-D4": 102.3, "LC-ωPBE-D3(BJ)": 101.7, "CCSD(T)": 115.6, "ωB97M-V in C-PCM": 126.7}}, "net_reaction": {"about": "That bond's reaction with the neutral reagent, between separate molecules in the continuum with no explicit water, each at 1 mol/L but for water, which is pure. Against eight measured equilibria, ωB97M-V's net reactions are 28 kJ/mol (109%) too favourable for the four in which HF replaces a borate's OH, and 6 (47%) off on average for the rest.", "smiles": "O + [OH][Ga]([OH])(<-[OH2])[PH2] >> P + [OH][Ga]([OH])([OH])<-[OH2]", "free_energy_at_25_C_kJ_per_mol": {"ωB97M-V": -19.5, "PBE0-D3(BJ)": -9.1, "r²SCAN-D4": -17.5, "LC-ωPBE-D3(BJ)": -17.4, "CCSD(T)": -17.9, "ωB97M-V in C-PCM": -21.0}, "energy_without_thermal_terms_by_ωB97M-V_kJ_per_mol": -0.2}, "other_saddles_or_held_points": {"about": "These are the structures' own B3LYP-D4 energies, with no thermal terms, above the reactants' complex. None is on the paths above.", "list": [{"between": ["the reactants' complex", "the products' complex"], "is_a_saddle": true, "energy_kJ_per_mol": 123.6, "changing_bonds_ang": ["Ga–O 2.04", "Ga–P 3.18"]}]}, "starts_in_the_search": 8637, "series": ["Ga(OH)₂(H₂O) bound to an element of group V, in which what changes is the group that leaves", "M(OH)₂(H₂O)–PH₂, in which what changes is the element M", "Ga(OH)₂(H₂O)–PH₂ with each etchant"], "structures_ang": {"the separate cluster": ["O -1.151 -0.376 1.801", "Ga -0.416 0.372 0.276", "O -0.012 2.095 0.812", "O 1.518 -0.405 0.326", "P -1.247 -0.120 -1.848", "H -1.547 -1.241 1.620", "H 0.282 2.644 0.070", "H 1.588 -1.322 0.006", "H 1.930 -0.399 1.209", "H -0.044 0.250 -2.509", "H -0.902 -1.498 -1.764"], "the reactants' complex": ["O 1.680 -0.650 -0.165", "Ga -0.122 -0.896 0.308", "O -1.086 -0.027 -1.073", "O 0.313 2.797 1.031", "P -0.870 -3.098 0.710", "O -0.342 0.255 1.792", "O -0.003 2.312 -1.743", "H 2.238 -1.328 0.242", "H -1.227 -0.613 -1.831", "H 0.245 2.721 0.055", "H 0.065 1.891 1.349", "H -0.422 -3.605 -0.542", "H 0.303 -3.498 1.409", "H -1.238 0.200 2.154", "H 0.857 2.130 -2.148", "H -0.393 1.409 -1.550"], "saddle 1": ["O 1.637 -0.251 -1.806", "Ga 0.758 -0.036 -0.196", "O 0.806 1.538 0.777", "O -0.986 -1.022 -0.249", "P -1.483 1.679 -1.881", "O -0.804 -1.979 2.229", "O 1.496 -1.300 0.991", "H 1.236 0.338 -2.464", "H 0.302 2.203 0.280", "H -1.600 -0.320 -0.580", "H -1.011 -1.369 2.953", "H -0.982 2.869 -1.272", "H -0.506 1.683 -2.920", "H -1.235 -1.330 0.668", "H 0.137 -1.774 1.974", "H 2.233 -0.928 1.498"], "intermediate 1": ["O 1.840 -1.287 1.870", "Ga 1.106 -0.419 0.421", "O 1.677 1.317 0.185", "O -0.836 -0.291 0.624", "P -1.817 2.598 0.239", "O 1.244 -1.501 -1.087", "O -1.397 -1.984 -1.448", "H 2.035 -0.670 2.591", "H 0.899 1.894 0.083", "H -1.268 -0.846 -0.078", "H -1.193 0.715 0.490", "H -0.769 3.058 -0.617", "H -1.218 3.150 1.411", "H 1.821 -2.264 -0.938", "H -1.718 -1.545 -2.251", "H -0.406 -1.924 -1.495"], "saddle 2": ["O -1.455 1.028 -2.225", "Ga -0.997 0.300 -0.592", "O -1.732 -1.367 -0.294", "O -1.320 1.560 0.744", "P 1.682 -2.662 0.604", "O 0.921 0.055 -0.448", "O 1.252 2.066 1.435", "H -1.548 0.342 -2.902", "H -1.048 -1.955 0.069", "H 1.282 0.724 0.185", "H -1.889 2.282 0.437", "H 0.448 -2.966 1.256", "H 1.347 -3.399 -0.570", "H 1.217 -0.978 -0.043", "H 0.272 2.063 1.272", "H 1.568 2.907 1.073"], "the products' complex": ["O 0.136 -2.012 -0.685", "Ga -1.084 -1.232 0.490", "O -2.515 -2.395 0.739", "O -0.447 -0.979 2.223", "P 2.033 1.207 0.947", "O -1.580 0.398 -0.303", "O -0.051 1.263 -2.338", "H 0.709 -1.335 -1.075", "H -2.910 -2.653 -0.106", "H 0.306 -0.366 2.212", "H -0.596 0.965 -1.559", "H 3.325 1.792 1.002", "H 1.417 2.319 0.316", "H -1.823 1.064 0.358", "H 2.265 0.496 -0.259", "H 0.816 1.471 -1.962"], "saddle 3": ["O -0.728 -0.738 -1.763", "Ga 0.529 0.595 -1.573", "O 0.467 1.865 -2.912", "O 2.306 0.079 -1.482", "P 0.006 1.647 0.573", "O -0.534 -1.017 2.726", "O -0.751 -2.260 0.555", "H -0.768 -1.287 -0.943", "H -0.440 2.168 -3.069", "H -1.524 -2.835 0.642", "H 2.427 -0.641 -0.846", "H -1.190 2.386 0.597", "H 0.948 2.576 1.051", "H 0.054 -1.502 3.323", "H -0.142 0.718 1.635", "H -0.662 -1.755 1.488"], "intermediate 2": ["O -1.238 0.991 1.364", "Ga -0.774 1.127 -0.414", "O -2.029 2.201 -1.240", "O 0.735 -0.758 2.305", "P -1.107 -1.178 -1.281", "O 0.966 1.512 -0.847", "O 2.465 -0.191 0.528", "H -0.584 0.401 1.805", "H -1.772 2.405 -2.151", "H -0.245 -2.142 -0.727", "H 1.147 -0.565 3.159", "H -0.911 -1.372 -2.661", "H -2.369 -1.765 -1.079", "H 1.569 0.863 -0.359", "H 1.466 -0.551 1.588", "H 2.681 -0.980 0.011"], "saddle 4": ["O 0.725 -1.723 -0.848", "Ga -0.030 -1.074 0.710", "O -1.850 -1.196 1.061", "O 0.795 -2.181 1.986", "P 0.875 1.144 1.189", "O -1.227 0.684 -0.829", "O 0.408 0.432 -2.737", "H 0.653 -1.074 -1.576", "H -2.179 -0.519 0.437", "H 0.384 -2.071 2.856", "H -0.101 0.205 -3.529", "H 1.472 1.772 0.085", "H 1.868 1.301 2.178", "H -1.413 1.603 -0.591", "H -0.080 2.091 1.596", "H -0.301 0.605 -1.990"]}, "run_times": ["search by a learned potential (OrbMol-v2) plus a model of solvation, 5 runs (5 to 16 atoms): 34 to 1,377 s each on 16 vCPUs (AMD EPYC, Intel Xeon).", "convergence of saddles, with the descents to their ends, by B3LYP-D4 in C-PCM water, in PySCF, 6 runs (16 atoms): 339 to 937 s each on 4 vCPUs (AMD EPYC).", "relaxation of the lowest candidates by B3LYP-D4 in C-PCM water, in PySCF, 9 runs (3 to 16 atoms): 14 to 335 s each on 4 vCPUs (AMD EPYC, Intel Xeon).", "vibrations by B3LYP-D4 in C-PCM water, in PySCF, 9 runs (16 atoms): 146 to 242 s each on 16 vCPUs (AMD EPYC, Intel Xeon).", "def2-TZVPD single points in PySCF, in four functionals in SMD water, and in ωB97M-V also in C-PCM and a vacuum, 15 runs (3 to 16 atoms): 18 to 418 s each on 4 vCPUs (AMD EPYC, Intel Xeon).", "vibrations by B3LYP-D4 in C-PCM water, in PySCF, 5 runs (3 to 11 atoms): 7 to 197 s each on 4 vCPUs (AMD EPYC).", "search by a learned potential (OrbMol-v2) plus a model of solvation, 4 runs (3 to 10 atoms): 10 to 234 s each on 4 vCPUs (AMD EPYC)."]}